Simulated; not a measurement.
{"formula": "La3PTe2", "space_group": "Immm", "property": "band gap", "method": {"name": "HSE06, without phonons or spin–orbit coupling, but for the values that name the coupling", "program": "dft", "known_error": "In our tests HSE06 closed several narrow gaps, of up to 0.3 eV, and an optical one of 0.75 eV. A zero can also be false where the real crystal has a lower symmetry."}, "notes": ["The calculation keeps the crystal's symmetry, so it could miss a gap that needs orbitals or charges to order, or atoms to pair."], "structure": {"cell": {"a": 4.386, "b": 6.32, "c": 13.681}, "sites": [["La", "2a", 0, 0, 0], ["La", "4i", 0, 0, 0.355], ["P", "2d", 0.5, 0, 0.5], ["Te", "4j", 0.5, 0, 0.1737]], "relaxed_in": "r²SCAN+rVV10", "starting_structure": "a guess, made by putting other elements into a known structure and scaling its cell"}, "values": {"band_gap_eV": 0.0, "band_gap_with_spin_orbit_eV": 0.0}, "ground_state": {"method": "r²SCAN+rVV10", "program": "dft", "energy_above_hull_meV_per_atom": 23, "band_gap_eV": 0.0, "band_gap_with_spin_orbit_eV": 0.0, "magnetic_order": "none"}, "notes_on_the_results": {"notes": ["When HSE06 is made self-consistent with spin–orbit coupling, there is still no gap.", "The remaining notes are on the crystal's structure and ground state.", "Another structure of this formula, one from Alexandria in space group C2/m, lies 22 meV per atom below the crystal."]}, "run_times": {"this_property": ["HSE06 single point with band energies (6 atoms, 72 k-points, bands at 8 k-points): 11 s on 16 vCPUs (AMD EPYC).", "r²SCAN+SOC single point with band energies (6 atoms, 144 k-points, with a search for the band edges over many further k-points): 6 s on 16 vCPUs (AMD EPYC).", "HSE06+SOC single point with band energies (6 atoms, 72 k-points, bands at 3 k-points): 79 s on 16 vCPUs (AMD EPYC).", "r²SCAN single point, 2 runs (6 atoms): 7 s (48 k-points) and 24 s (480 k-points) on 4 vCPUs (Intel Xeon).", "r²SCAN single point with band energies (6 atoms, 243 k-points, bands at 220 k-points): 5 s on 16 vCPUs (AMD EPYC).", "Together these used 29 vCPU-minutes."]}}